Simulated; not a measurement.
{"formula": "CsBr", "space_group": "Pm-3m", "property": "the electronic and static permittivities, Born charges and optical vibrations at Γ", "method": {"name": "the dielectric response, starting from the crystal as relaxed in PBE", "program": "our DFT code", "run_in": "PBE", "as_run": ["Our DFT code calculated the response to a field and the vibrations at Γ by perturbation theory in PBE, for the relaxed crystal."], "by_quantity": ["birefringence: PBE, of the electrons alone, at long wavelengths; in size", "refractive index: PBE, of the electrons alone, at long wavelengths"], "in_general": "Perturbation theory gives the electronic permittivity and, except in most magnets, the Born charges. Where it can't take the ground state's functional, another stands in. Harmonic vibrations give the ions' part. Against measurements, r²SCAN's electronic permittivity was typically 5% off (HSE06's 2%), at worst 31% high or 66% low, and the top frequency 3%. Across 120 crystals, r²SCAN's static permittivity was typically 4% off below 20, and 21% above. Our DFT code gives the electrons' response and force constants. A repeat uses VASP. Our own scripts take slopes where runs give only forces or Berry phases, impose symmetry and sum rules, find the modes, and apply Gonze and Lee's formulas."}, "notes": ["Our DFT code calculated the response to a field and the vibrations at Γ by perturbation theory in PBE, for the relaxed crystal."], "structure": {"cell": {"a": 4.39}, "sites": [["Cs", "1a", 0, 0, 0], ["Br", "1b", 0.5, 0.5, 0.5]], "relaxed_in": "PBE", "starting_structure": "a measured one from the Crystallography Open Database"}, "values": {"electronic_permittivity": 2.93, "static_permittivity": 9.7, "refractive_index": 1.712, "birefringence": 0, "lowest_optical_vibration_at_Γ_in_cm⁻¹": 55, "highest_vibration_at_Γ_without_the_longitudinal_shift_in_cm⁻¹": 55, "highest_vibration_at_Γ_with_the_longitudinal_shift_in_cm⁻¹": 100}, "notes_on_the_results": {"notes": ["Electronic permittivity ε∞, with the ions held: 2.93. Well below the gap and above the vibrations, the mean gives a refractive index of 1.712.", "Born charges in e, as means over directions: Cs +1.32, Br −1.32.", "Static permittivity, with the ions free and the cell held: 9.65. The ions' part comes from the vibration at 55 cm⁻¹, whose kinetic energy is 62% Br and 38% Cs.", "Optical vibrations at Γ, without the longitudinal shift, in cm⁻¹: 55* (×3). Those marked * are infrared-active. With the field that a long polar wave brings, the highest frequency in any direction is 100 cm⁻¹."]}, "run_times": {"this_calculation": ["Our DFT code, PBE DFPT Γ-point phonons, permittivity and Born charges with their ground state (2 atoms, 108 k-points, 144-point k-mesh for the field's response in a reduced basis): 12 s on 4 vCPUs (Intel Xeon)."]}}